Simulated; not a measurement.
{"formula": "CoNi", "space_group": "I4_1/amd", "property": "relaxed structure and formation energy", "method": {"name": "r²SCAN", "program": "dft", "known_error": "On magnetic metals in our tests, it missed measured formation enthalpies by 0.08 eV per atom and volumes by 2% on average. Its competing phases and elements may have used any of our builds. Put on one zero, their energies agreed within 0.13 meV per atom in nine of ten, but about one magnetic run in fifty ended in another state."}, "notes": ["A learned potential took the relaxation's first steps, and DFT finished it. No distortion of lower symmetry was looked for, except any that an order of spins or orbitals brings, so the crystal may be unstable against one.", "The hull is built from a list of measured and predicted phases of these elements, in the same method. Most of those were relaxed by a learned potential and then loosely by DFT, which in a few left the potential's cell as it was.", "In our tests the cohesive energies of 22 transition metals missed by 0.4 eV per atom on average, and a compound carries its elements' errors in proportion.", "The states at the Fermi level are averaged over about 0.1 eV.", "The formation energy is relative to ferromagnetic fcc Co (lower in r²SCAN than its usual form) and ferromagnetic fcc Ni.", "r²SCAN puts the magnetic metals Cr, Fe and Co too low in energy beside many of their compounds, so one that has been made can seem unstable, most of all where that element is among its competing phases. In our tests, the formation energies of CoSb, Co₂P, Zr₂Co, HfCo₂, FeGe, FeSi and Cr₃Si lay about 0.1 to 0.2 eV per atom above measured ones, but those of Pt's alloys with Cr or Fe (CrPt₃, FePt, FePt₃ and Fe₃Pt) lay about as far below.", "r²SCAN can give a metal moments that are too large, or that the real one lacks, and can choose the wrong order."], "values": {"formation_energy_eV_per_atom": -0.007, "energy_above_hull_meV_per_atom": 17, "cohesive_energy_eV_per_atom": 4.7, "band_gap_eV": 0.0, "states_at_fermi_level_per_eV_per_atom": 0.76, "unenhanced_sommerfeld_coefficient_mJ_per_K2_per_mol_of_atoms": 1.8, "density_g_per_cm3": 9.19, "volume_Å3_per_atom": 10.63, "magnetic_order": "ferromagnetic", "kind_of_order_is_decided_in_this_method": true, "net_moment_μB_per_formula_unit": 2.55, "dimensions_of_bonding": 3, "is_polar": false, "nearest_neighbours_Å": {"Co–Co": 2.45, "Co–Ni": 2.45}, "neighbours": {"Co": "4 Co at 2.45 Å and 8 Ni (4 at 2.45 and 4 at 2.52 Å) [cuboctahedron]", "Ni": "8 Co (4 at 2.45 and 4 at 2.52 Å) and 4 Ni at 2.45 Å [cuboctahedron]"}, "lowest_mixture_of_other_formulas": [{"formula": "Co3Ni", "space_group": "P6_3/mmc", "share_of_atoms": 0.609, "formation_energy_eV_per_atom": -0.021, "structure_is_from": "the Materials Project"}, {"formula": "CoNi8", "space_group": "I4/mmm", "share_of_atoms": 0.391, "formation_energy_eV_per_atom": -0.007, "structure_is_from": "Alexandria"}], "energy_above_that_mixture_meV_per_atom": 9}, "measured": ["Measured on Co0.5Ni0.5 (alloy, Fm-3m): saturation moment per atom 1.14 μB.", "Measured on CoNi (alloy, Fm-3m): saturation moment per atom 1.235 μB (magnetic induction)."], "structure": {"origin_choice": 2, "cell": {"a": 3.559, "c": 6.71}, "sites": [["Co", "4a", 0, 0.75, 0.125], ["Ni", "4b", 0, 0.25, 0.375]], "relaxed_in": "r²SCAN", "before_relaxation": {"source": "a calculated one from the Alexandria database", "space_group": "I4_1/amd", "origin_choice": 2, "cell": {"a": 3.55, "c": 6.923}, "sites": [["Co", "4a", 0, 0.75, 0.125], ["Ni", "4b", 0, 0.25, 0.375]]}}, "notes_on_the_results": {"notes": ["The crystal lies 17 meV per atom above another structure of this formula, one from our own calculations in space group Pmma. That structure has a formation energy of −0.024 eV per atom and 10.6 Å³ per atom, and is listed with 4 atoms in its primitive cell. On its own mesh of k-points, that structure's gap is zero in r²SCAN."]}, "run_times": {"relaxation_and_ground_state": ["The learned potential PET-OMat, first guess at the structure, which DFT may not use (4 atoms): 7 s on 4 vCPUs (Intel Xeon).", "r²SCAN single point, 8 runs: from 5 s (4 atoms, 200 k-points, spin-polarised) to 17 s (8 atoms, 512 k-points, spin-polarised, light settings) on 4 vCPUs (Intel Xeon), summing to 87 s.", "r²SCAN single point, 8 runs (spin-polarised): from 6 s (8 atoms, 512 k-points, light settings) to 23 s (8 atoms, 1,080 k-points) on 16 vCPUs, summing to 99 s.", "r²SCAN relaxation, 3 runs (4 atoms, 864 k-points, spin-polarised): from 11 s (2 steps) to 33 s (13 steps) on 4 vCPUs (Intel Xeon), summing to 62 s.", "r²SCAN relaxation, 4 runs (spin-polarised): from 13 s (8 atoms, 432 k-points, 4 steps) to 31 s (8 atoms, 432 k-points, 12 steps) on 16 vCPUs (Intel Xeon), summing to 93 s.", "r²SCAN single point with band energies (4 atoms, 5,488 k-points, bands at 399 k-points, spin-polarised): 10 s on 16 vCPUs (AMD EPYC).", "Together these used 64 vCPU-minutes."]}}